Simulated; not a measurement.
{"formula": "Ni4GeSi3", "space_group": "Pm", "property": "electric field gradients and quadrupole couplings", "method": {"name": "r²SCAN", "program": "our DFT code", "known_error": "In our tests on 74 crystals, 83 quadrupole couplings of various elements lay typically 10% from the measured ones, and within 25% four times in five, though small ones can be far off."}, "notes": ["The gradients are for atoms at rest. Vzz is the tensor's principal value of largest size. A coupling is the size of eQVzz/h, for the isotope's tabulated quadrupole moment Q (Stone, IAEA, INDC(NDS)-0833, 2021). A site's number counts its element's sites in the structure's order.", "The gradient at Ni1, Ni2, Ni3 and Ni4 is less sure than the known error says. In our repeats of gradients over 0.3 × 10²¹ V/m² that passed our other checks, our DFT code's and VASP's sizes differed by over a quarter at 17 of 48 sites of Ni and 12 of 44 of Ir, against 4% of all others."], "caution": "Some of these results are doubtful; see the notes after them.", "values": {"sites": {"Ni1": {"Vzz_1e21_V_per_m2": 0.94, "asymmetry": 0.99, "isotope": "61Ni", "quadrupole_coupling_size_MHz": 3.7, "highest_NQR_line_MHz": 2.13}, "Ni2": {"Vzz_1e21_V_per_m2": -1.7, "asymmetry": 0.05, "isotope": "61Ni", "quadrupole_coupling_size_MHz": 6.65, "highest_NQR_line_MHz": 3.33}, "Ni3": {"Vzz_1e21_V_per_m2": -1.27, "asymmetry": 0.24, "isotope": "61Ni", "quadrupole_coupling_size_MHz": 4.98, "highest_NQR_line_MHz": 2.51}, "Ni4": {"Vzz_1e21_V_per_m2": -1.48, "asymmetry": 0.49, "isotope": "61Ni", "quadrupole_coupling_size_MHz": 5.78, "highest_NQR_line_MHz": 3.0}, "Ge": {"Vzz_1e21_V_per_m2": -5.27, "asymmetry": 0.89, "Vzz_axis": "towards a neighbouring Ni", "isotope": "73Ge", "quadrupole_coupling_size_MHz": 25.0, "highest_NQR_line_MHz": 3.88}, "Si1": {"Vzz_1e21_V_per_m2": -1.94, "asymmetry": 0.95}, "Si2": {"Vzz_1e21_V_per_m2": 2.53, "asymmetry": 0.85}, "Si3": {"Vzz_1e21_V_per_m2": -2.19, "asymmetry": 0.83}}}, "structure": {"cell": {"a": 5.172, "b": 3.357, "c": 5.644, "beta": 90.07}, "sites": [["Ni", "1a", 0, 0, 0], ["Ni", "1a", 0.4943, 0, 0.8825], ["Ni", "1b", 0.0183, 0.5, 0.3692], ["Ni", "1b", 0.5029, 0.5, 0.4931], ["Ge", "1a", 0.8227, 0, 0.6017], ["Si", "1a", 0.3247, 0, 0.2672], ["Si", "1b", 0.1895, 0.5, 0.7735], ["Si", "1b", 0.6863, 0.5, 0.1059]], "relaxed_in": "r²SCAN", "starting_structure": "a calculated one from the Open Quantum Materials Database"}, "ground_state": {"method": "r²SCAN", "program": "our DFT code", "energy_above_hull_meV_per_atom": 23, "magnetic_order": "none"}, "notes_on_the_results": {"notes": ["By Löwdin's projections, Ge's p orbital along the axis of Vzz holds 1.05 electrons, and the two across it 0.96 each on average. These counts move charge from anions to cations, so they compare only between sites with like neighbours, and to about 0.03 electron. In our tests an imbalance of under 0.2 electron followed the gradient poorly.", "At Ni1, Ni2, Ni3, Ni4, Si1, Si2 and Si3, a coarser mesh of k-points may change the gradient by up to a quarter, or by 0.04 × 10²¹ V/m² where it is small.", "Where the asymmetry is near 1, Vzz's sign and axis say little."]}, "run_times": {"this_property": ["Our DFT code, r²SCAN single point with electric field gradients, 2 runs (8 atoms): 34 s (1,848 k-points) and 61 s (3,740 k-points) on 16 vCPUs (AMD EPYC).", "Our DFT code, r²SCAN single point (8 atoms, 900 k-points): 18 s on 16 vCPUs (AMD EPYC).", "Together these used 30 vCPU-minutes."]}}